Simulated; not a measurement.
{"formula": "TlBr2F", "space_group": "C2/m", "property": "Bader charges", "method": {"name": "r²SCAN+rVV10, with Bader's analysis of the density", "program": "our DFT code", "known_error": "In our tests on over 100 crystals, our DFT code's and VASP's mean charges of an element differed by 0.01 e in the median, and by about 0.3 e at most, in perchlorates, where our DFT code's match a calculation with all the electrons."}, "notes": ["A Bader charge is not an oxidation state: in a salt it's usually smaller, and in an alloy it also counts how the atoms share the space.", "Our own script averages the atoms' charges, and gives any maximum of the density on a bond between two like atoms of a non-metal or metalloid to those atoms.", "The values leave out spin–orbit coupling.", "The remaining notes are on the crystal's structure and ground state.", "The gap of a halide in r²SCAN+rVV10 is typically 25 to 35% too narrow, by our tests."], "values": {"mean_charges_e": {"Tl": 1.39, "Br": -0.35, "F": -0.69}, "mean_basin_volumes_Å3": {"Tl": 18.2, "Br": 36.5, "F": 17.6}}, "structure": {"cell": {"a": 6.929, "b": 10.803, "c": 6.582, "beta": 107.95}, "sites": [["Tl", "4g", 0, 0.1647, 0], ["Br", "8j", 0.2393, 0.1689, 0.741], ["F", "4i", 0.1589, 0, 0.1794]], "relaxed_in": "r²SCAN+rVV10", "starting_structure": "a calculated one, made by putting other elements into a structure from the Materials Project or the Crystallography Open Database and relaxing it with the learned potential PET-OMat"}, "ground_state": {"method": "r²SCAN+rVV10", "program": "our DFT code", "energy_above_hull_meV_per_atom": 43, "magnetic_order": "none"}, "notes_on_the_results": {"notes": ["The basins leave out 7% of the cell, where the density is under 0.001 electrons per bohr³.", "The remaining notes are on the crystal's structure and ground state.", "Another structure of this formula, one from Alexandria in space group Immm, lies 33 meV per atom below the crystal."]}, "run_times": {"this_property": ["Our DFT code, r²SCAN+rVV10 single point with Bader charges (8 atoms, 180 k-points): 39 s on 4 vCPUs (Intel Xeon)."]}}